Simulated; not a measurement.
{"formula": "Ba2Nd2Fe4O11", "space_group": "Cmmm", "property": "band gap and magnetic moments under pressure", "method": {"name": "r²SCAN+U (U = 2.5 eV on Fe), from cells of slightly less and more volume with the shape and atoms relaxed, at 0 K", "program": "our DFT code", "known_error": "In our tests of r²SCAN on nine mostly stiff crystals without moments, the gap's dE/d ln V was on average 1.0 eV from the measured one and its dE/dP 7 meV per GPa, though a soft crystal's error per GPa can be many times that, and those tests say nothing of a magnet's slopes; none of those tests used our PAW files with 4f in the core."}, "notes": ["With 4f held in the core, the band edges are those of the other electrons, and the real crystal may have a 4f level between them.", "The remaining notes are on the crystal's structure and ground state.", "Nd is calculated as trivalent, with its 4f electrons held in the core, so their moment and levels are left out. Its PAW file is pslibrary's, regenerated with an added f projector that was set by agreement with VASP.", "In our tests on oxides, the gap in r²SCAN with a U missed measured ones by 0.5 eV on average, and was about as often too wide as too narrow.", "r²SCAN+U can choose the wrong magnetic order, or give one to a crystal that really has none."], "caution": "Some of these results are doubtful; see the notes after them.", "values": {"gap_slope_with_pressure_meV_per_GPa": -7.2, "gap_slope_with_log_volume_eV": 1.14, "least_direct_gap_slope_with_log_volume_eV": null, "log_moment_slope_with_log_volume": 0.14, "hydrostatic_bulk_modulus_GPa": 159}, "structure": {"cell": {"a": 7.988, "b": 15.589, "c": 3.906}, "sites": [["Ba", "4e", 0.25, 0.25, 0], ["Nd", "4g", 0.27, 0, 0], ["Fe", "4j", 0, 0.125, 0.5], ["Fe", "4j", 0, 0.3761, 0.5], ["O", "2c", 0.5, 0, 0.5], ["O", "4i", 0, 0.0922, 0], ["O", "4i", 0, 0.3817, 0], ["O", "4j", 0, 0.2473, 0.5], ["O", "8q", 0.2411, 0.1055, 0.5]], "relaxed_in": "r²SCAN+U (U = 2.5 eV on Fe)", "starting_structure": "a calculated one from the Materials Project"}, "ground_state": {"method": "r²SCAN+U", "program": "our DFT code", "energy_above_hull_meV_per_atom": 2, "band_gap_eV": 2.33, "magnetic_order_without_4f_moments": "antiferromagnetic"}, "notes_on_the_results": {"notes": ["With 2% less and more volume (steps of 0.02 in ln V), and the shape and atoms relaxed, in the same magnetic order, the pressure changes by +3.31 and −3.03 GPa, which is a bulk modulus of 159 GPa. Each 1% of volume changes a by 0.30%, b by 0.39% and c by 0.32%.", "The r²SCAN+U gap changes by −26 meV when squeezed and by +19 meV when stretched, so dE/d ln V is 1.14 eV and dE/dP is −7.2 meV per GPa.", "The least direct gap changes by −32 meV when squeezed and by +11 meV when stretched. Those make no single slope. The squeezed side alone gives a dE/d ln V of 1.59 eV and the stretched side 0.55, and neither counts as a result.", "The integral of the spin density's size, which is 0.92 μB per atom, changes by −0.29% when squeezed and by +0.27% when stretched, so d ln m/d ln V is 0.14."]}, "run_times": {"this_property": ["Our DFT code, r²SCAN+U relaxation in a fixed cell, 6 runs (38 atoms, 75 k-points, spin-polarised): from 59 s (2 steps) to 95 s (5 steps) on 16 vCPUs (AMD EPYC), summing to 7.1 min.", "Our DFT code, r²SCAN+U single point with band energies, 3 runs (38 atoms, 75 k-points, spin-polarised): from 41 s (bands at 28 k-points) to 56 s (bands at 34 k-points) on 16 vCPUs (AMD EPYC), summing to 2.5 min.", "Together these used 2.6 vCPU-hours."]}}